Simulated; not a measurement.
{"formula": "Mn5Al", "space_group": "Cmmm", "property": "plasma frequency and Fermi velocity", "method": {"name": "r²SCAN", "program": "The DFT code and BoltzTraP2 26.3.1", "known_error": "In our tests on 28 metals, its plasma frequencies missed the measured ones by 13% in the median and were mostly too high, most of all in the magnets Fe and FeSn, at 1.7 and 2.6 times the measured."}, "notes": ["BoltzTraP2 interpolated the bands from 1035 irreducible k-points. The sums over the Fermi surface are at 300 K, without spin–orbit coupling. The plasma frequency is Drude's, unscreened. All electrons are taken to have one mean free path λ, which isn't calculated. Correlations that make electrons heavier are left out.", "These are the figures of the magnetic order that is given, and can change much with that order.", "The remaining notes are on the crystal's structure and ground state.", "A non-collinear magnetic order, of which none was calculated, may be lower.", "r²SCAN can give a metal moments that are too large, or that the real one lacks, and can choose the wrong order.", "r²SCAN's large moments on Mn made several metals' volumes over 5% too large in our tests."], "caution": "The crystal's structure or ground state is in some doubt; see the notes after the results.", "values": {"plasma_frequency_eV": 3.7, "rms_fermi_velocity_1e5_m_per_s": 3.42, "resistivity_times_mean_free_path_1e-16_ohm_m2": 13.3, "lowest_plasma_frequency_eV": 3.48, "highest_plasma_frequency_eV": 3.83, "resistivity_times_mean_free_path_along_best_axis_1e-16_ohm_m2": 12.4, "resistivity_times_mean_free_path_along_worst_axis_1e-16_ohm_m2": 14.8, "spin_polarisation_of_current_percent": 4}, "structure": {"cell": {"a": 3.87, "b": 11.063, "c": 3.867}, "sites": [["Mn", "2a", 0, 0, 0], ["Mn", "4i", 0, 0.334, 0], ["Mn", "4j", 0, 0.1692, 0.5], ["Al", "2c", 0.5, 0, 0.5]], "relaxed_in": "r²SCAN", "starting_structure": "a calculated one from the Alexandria database"}, "ground_state": {"method": "r²SCAN", "program": "dft", "energy_above_hull_meV_per_atom": 24, "magnetic_order": "ferrimagnetic", "kind_of_order_is_decided_in_this_method": false}, "notes_on_the_results": {"notes": ["The plasma frequency is 3.83 eV along a, 3.79 along b and 3.48 along c, with a root mean square of 3.70.", "The resistivity times λ is 12.4 × 10⁻¹⁶ Ω m² along a, 13.0 along b and 14.8 along c, with a harmonic mean of 13.3.", "The mean plasma frequency is 2.67 eV for the majority spin and 2.57 eV for the minority spin, which add in squares. In these sums the two spins have 0.29 and 0.33 states per eV and atom, with root-mean-square velocities of 3.62 and 3.23 × 10⁵ m/s. With one relaxation time, the current's spin polarisation is 4%, in favour of the majority spin.", "The remaining notes are on the crystal's structure and ground state.", "The crystal's relaxation moved far from the starting structure.", "The magnetic order is undecided, since most of the net moment is that of Mn spins, alone or in chains or layers, on which the other spins' couplings largely cancel, and no order was obtained that differs only in that these alternate.", "In its magnetic order, a distortion shifts atoms by up to 0.08 Å, which is averaged out in the structure that is given."]}, "run_times": {"this_property": ["r²SCAN single point with band energies, 6 runs (6 atoms, 1,080 k-points, spin-polarised): from 18 s (bands at 156 k-points) to 27 s (bands at 320 k-points) on 16 vCPUs (AMD EPYC), summing to 2.2 min.", "BoltzTraP2, band interpolation and Boltzmann transport, 3 runs (6 atoms): from 5 s (11 bands, 375 irreducible k-points) to 12 s (11 bands, 1,035 irreducible k-points) on 4 vCPUs (AMD EPYC), summing to 23 s.", "Together these used 36 vCPU-minutes."]}}